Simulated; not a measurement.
{"formula": "CaH2", "space_group": "Pnma", "property": "surface energy and band edges", "of": {"face": "(1 0 0)", "termination": "H, with H at 0.69 Å and Ca at 1.25 Å beneath it as cut"}, "method": {"name": "r²SCAN on a slab, with HSE06 for the band edges that are marked so", "program": "our DFT code", "known_error": "In our tests on ten faces, ionisation energies were on average 0.4 eV off in HSE06 and 0.8 in r²SCAN, and up to 1.1 and 1.7 too low (MgO), and seven faces' affinities 0.3 and 0.4 eV off on average, and up to 0.9 and 1.2; the surface energy is untested."}, "notes": ["The cut breaks 25.0 Ca–H (2.27 to 2.49 Å) bonds per nm², for the two new faces together.", "The slab is bare and stoichiometric. A learned potential (PET-OMat) chose its cut and starting positions, from which r²SCAN relaxed it, with its middle held. A reconstruction may have been missed.", "The remaining notes are on the crystal's structure and ground state.", "The gap in r²SCAN is typically 20 to 30% too narrow, by our tests."], "caution": "The crystal's structure or ground state is in some doubt; see the notes after the results.", "structure": {"cell": {"a": 5.888, "b": 3.555, "c": 6.759}, "sites": [["Ca", "4c", 0.2392, 0.25, 0.1111], ["H", "4c", 0.3557, 0.25, 0.4278], ["H", "4c", 0.4737, 0.25, 0.8238]], "relaxed_in": "r²SCAN", "starting_structure": "a measured one from the Crystallography Open Database", "slab": {"atoms": 36, "thickness_A": 17.7, "surface_cell": {"a": 3.55, "b": 6.76, "gamma": 90.0}}}, "values": {"surface_energy_J_per_m2": 0.62, "ionisation_energy_eV": 5.57, "electron_affinity_eV": 2.07, "ionisation_energy_hse06_eV": 5.89, "electron_affinity_hse06_eV": 1.84, "gap_at_face_eV": 3.51, "tensile_surface_stress_averaged_over_directions_N_per_m": 0.8, "outer_atoms_move_out_from_slab_middle_A": {"H": -0.28}}, "ground_state": {"method": "r²SCAN", "program": "our DFT code", "energy_above_hull_meV_per_atom": 0, "magnetic_order": "none"}, "notes_on_the_results": {"notes": ["The remaining notes are on the crystal's structure and ground state.", "Only estimates put some other structures of this formula higher, so one may still be lower. They rest partly on a stored DFT result in VASP's r²SCAN, shifted by a fit to the scale of our DFT code's r²SCAN, and partly on a structure that a learned potential relaxed, and DFT didn't."]}, "run_times": {"this_property": ["The learned potential PET-OMat, first guess at the structure, which DFT may not use (12 atoms): 8 s on 4 vCPUs (Intel Xeon).", "The learned potential PET-OMat, screening and relaxations of candidate slabs, 3 runs (at most 128 atoms): from 50 s (1 face) to 3.7 min (13 faces) on 16 vCPUs (AMD EPYC), summing to 5.5 min.", "Our DFT code, r²SCAN relaxation in a fixed cell, 2 runs (24 atoms, 15 k-points, cell with vacuum): 13 s (3 steps) and 39 s (4 steps) on 4 vCPUs (Intel Xeon).", "Our DFT code, r²SCAN relaxation in a fixed cell, 4 runs (cell with vacuum): from 6 s (36 atoms, 15 k-points, 3 steps) to 16 s (60 atoms, 10 k-points, 4 steps) on 16 vCPUs (AMD EPYC), summing to 41 s.", "Our DFT code, r²SCAN single point, 9 runs: from 7 s (12 atoms, 108 k-points) to 38 s (36 atoms, 24 k-points, cell with vacuum) on 4 vCPUs (Intel Xeon), summing to 2.6 min.", "Our DFT code, r²SCAN single point, 3 runs (18 k-points, cell with vacuum): from 7 s (36 atoms) to 14 s (60 atoms) on 16 vCPUs, summing to 29 s.", "Our DFT code, r²SCAN single point with band energies, 3 runs (cell with vacuum): from 14 s (36 atoms, 18 k-points, bands at 28 k-points) to 26 s (60 atoms, 18 k-points, bands at 28 k-points) on 16 vCPUs (AMD EPYC), summing to 64 s.", "Our DFT code, r²SCAN single point with band energies (12 atoms, 54 k-points, bands at 1 k-point): 5 s on 4 vCPUs (Intel Xeon).", "Our DFT code, HSE06 single point with band energies (12 atoms, 54 k-points, bands at 5 k-points): 17 s on 16 vCPUs (Intel Xeon).", "Our DFT code, HSE06 single point, 3 runs (cell with vacuum): from 15 s (24 atoms, 8 k-points) to 32 s (36 atoms, 8 k-points) on 16 vCPUs (AMD EPYC), summing to 63 s.", "Together these used 2.7 vCPU-hours.", "These runs were for 3 cuts of its faces together."]}}